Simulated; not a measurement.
{"formula": "CaLaPd2Pt6B2", "space_group": "P6/mmm", "property": "Bader charges", "method": {"name": "r²SCAN, with Bader's analysis of the density", "program": "our DFT code", "known_error": "In our tests on over 100 crystals, our DFT code's and VASP's mean charges of an element differed by 0.01 e in the median, and by about 0.3 e at most, in perchlorates, where our DFT code's match a calculation with all the electrons."}, "notes": ["A Bader charge is not an oxidation state: in a salt it's usually smaller, and in an alloy it also counts how the atoms share the space.", "Our own script averages the atoms' charges, and gives any maximum of the density on a bond between two like atoms of a non-metal or metalloid to those atoms.", "Electrons between the atoms, as in an electride, count as an atom's unless the density has a maximum there.", "The values leave out spin–orbit coupling."], "structure": {"cell": {"a": 5.461, "c": 7.591}, "sites": [["Ca", "1a", 0, 0, 0], ["La", "1b", 0, 0, 0.5], ["Pd", "2d", "1/3", "2/3", 0.5], ["Pt", "6i", 0.5, 0, 0.1977], ["B", "2c", "1/3", "2/3", 0]], "relaxed_in": "r²SCAN", "starting_structure": "a calculated one from the Open Quantum Materials Database"}, "values": {"mean_charges_e": {"Ca": 1.46, "La": 1.74, "Pd": -0.29, "Pt": -0.56, "B": 0.37}, "mean_basin_volumes_Å3": {"Ca": 12.2, "La": 21.2, "Pd": 17.4, "Pt": 19.2, "B": 6.2}}, "ground_state": {"method": "r²SCAN", "program": "our DFT code", "energy_above_hull_meV_per_atom": 0, "magnetic_order": "none"}, "run_times": {"this_property": ["Our DFT code, r²SCAN single point with Bader charges (12 atoms, 567 k-points): 32 s on 4 vCPUs (AMD EPYC)."]}}